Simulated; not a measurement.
{"formula": "Li2ZnSnS4", "space_group": "Pc", "property": "dielectric response", "method": {"name": "r²SCAN perturbation theory, at 0 K", "program": "dft", "known_error": "In our tests against measurements, in r²SCAN, electronic permittivities of main-group and closed-shell compounds were typically 4% too high (65 crystals), and static ones under 20 were 4% off (85, mostly measured at room temperature)."}, "notes": ["The indices and the reflectance, at normal incidence, hold well below the gap and above the vibrations, and the polarisability is by Clausius and Mossotti's relation. A single permittivity is a mean over directions, and the single index and the reflectance follow from the mean electronic permittivity. The principal indices are listed lowest first, and the birefringence is their spread.", "Tensors have x along a and y in the plane of a and b, and a Born tensor is that of the atom at its site's listed position, with a row for each direction of the field. An element's sites are numbered in the structure's order.", "The listed frequencies are harmonic, at Γ and transverse, with each degenerate set given once. Stability away from Γ wasn't calculated.", "The static permittivity is for a cell that keeps its shape, so it leaves out any part from a piezoelectric strain.", "The values leave out spin–orbit coupling.", "The remaining notes are on the crystal's structure and ground state.", "The gap in r²SCAN is typically 20 to 30% too narrow, by our tests."], "structure": {"cell": {"a": 6.393, "b": 6.734, "c": 10.211, "beta": 128.72}, "sites": [["Li", "2a", 0, 0.1633, 0], ["Li", "2a", 0.253, 0.3346, 0.7535], ["Zn", "2a", 0.7475, 0.3263, 0.2506], ["Sn", "2a", 0.4989, 0.1724, 0.5024], ["S", "2a", 0.116, 0.1799, 0.4964], ["S", "2a", 0.3832, 0.3271, 0.2529], ["S", "2a", 0.6262, 0.1657, 0.0087], ["S", "2a", 0.866, 0.3446, 0.7487]], "relaxed_in": "r²SCAN", "starting_structure": "a calculated one from the Materials Project"}, "values": {"static_permittivity": 7.37, "electronic_permittivity": 4.64, "ionic_permittivity": 2.73, "refractive_index": 2.15, "principal_refractive_indices": [2.122, 2.169, 2.172], "birefringence": 0.05, "reflectance_below_the_gap": 0.134, "electronic_polarisability_Å3_per_formula_unit": 22.4, "static_permittivity_tensor": [[7.65, 0, -0.02], [0, 7.52, 0], [-0.02, 0, 6.92]], "electronic_permittivity_tensor": [[4.72, 0, 0], [0, 4.7, 0], [0, 0, 4.5]], "born_charges_e": [{"site": "Li1", "mean": 1.04, "tensor": [[1.05, -0.17, 0.07], [0.09, 0.93, -0.1], [-0.06, 0.02, 1.14]]}, {"site": "Li2", "mean": 1.03, "tensor": [[1.04, -0.01, -0.17], [-0.01, 1.02, -0.21], [0.17, 0.09, 1.02]]}, {"site": "Zn", "mean": 2.01, "tensor": [[2.05, -0.18, 0.34], [0.09, 2.11, 0.41], [-0.4, -0.23, 1.86]]}, {"site": "Sn", "mean": 3.01, "tensor": [[3.18, 0.17, -0.35], [-0.11, 2.97, 0.42], [0.38, -0.22, 2.88]]}, {"site": "S1", "mean": -1.75, "tensor": [[-2.23, 0.08, -0.21], [0.11, -1.39, 0.03], [-0.29, 0.19, -1.64]]}, {"site": "S2", "mean": -1.76, "tensor": [[-2.0, -0.12, 0.38], [-0.11, -1.42, 0.07], [0.31, 0.31, -1.85]]}, {"site": "S3", "mean": -1.77, "tensor": [[-1.54, -0.01, 0.08], [-0.15, -2.18, -0.18], [0.07, -0.32, -1.59]]}, {"site": "S4", "mean": -1.8, "tensor": [[-1.54, 0.02, -0.13], [0.01, -2.03, -0.3], [-0.18, -0.38, -1.82]]}], "infrared_active_frequencies_cm-1": [65, 67, 72, 82, 101, 105, 106, 118, 120, 126, 131, 141, 142, 152, 162, 175, 193, 244, 255, 256, 259, 264, 275, 277, 290, 330, 332, 337, 339, 341, 343, 343, 345, 349, 351, 352, 354, 354, 358, 359, 367, 368, 369, 374, 390], "permittivity_that_each_adds": [0.0, 0.0, 0.0, 0.0, 0.0, 0.0, 0.01, 0.0, 0.04, 0.15, 0.02, 0.18, 0.08, 0.03, 0.01, 0.02, 0.0, 0.0, 0.05, 0.03, 0.12, 0.08, 0.13, 0.06, 0.08, 0.06, 0.04, 0.01, 0.11, 0.14, 0.21, 0.07, 0.27, 0.0, 0.06, 0.1, 0.01, 0.13, 0.16, 0.0, 0.02, 0.01, 0.1, 0.13, 0.0], "other_optical_frequencies_cm-1": [], "highest_polar_longitudinal_frequency_cm-1": 421}, "ground_state": {"method": "r²SCAN", "program": "dft", "energy_above_hull_meV_per_atom": 0, "magnetic_order": "none"}, "notes_on_the_results": {"notes": ["Of the 2.73 that the ions add to the mean permittivity, 0.27 comes from the vibration at 345 cm⁻¹ (kinetic energy 61% S and 30% Li). The lowest vibration that adds 0.1 or more is at 126 cm⁻¹ (61% S and 29% Zn), and adds 0.15. The polar vibrations' mean frequency, weighted by what each adds and taken over inverse squares, is 238 cm⁻¹. That leaves out those under 126 cm⁻¹, which together add only 0.06.", "The lowest optical vibration's kinetic energy is 57% Sn and 34% S, and the highest one's 69% Li and 30% S."]}, "run_times": {"this_property": ["r²SCAN DFPT Γ-point phonons, permittivity and Born charges with their ground state (16 atoms, 48 k-points, further k-points of its own for the field's response): 5 s on one H100 GPU."]}}